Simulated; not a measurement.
{"film": "amorphous Ga–Zn oxide (Ga:Zn = 1:2)", "defect": "an oxygen vacancy", "method": "Plane-wave PAW DFT in VASP 6.6.1, with the potentials In_d, Ga_d_GW, Zn, O and H, at 450 eV, in a periodic amorphous cell of about 72 metal atoms, made self-consistent at the one k-point (¼, ¼, ¼). Each run begins with a rough one in PBEsol, which in a charged cell gives a BRMIX warning, as it starts from neutral atoms. Every run is a single point at a structure that r²SCAN relaxed in our DFT code, in a cell that a learned potential had quenched. A defect's structure is a minimum from a search about one site. It needn't be the lowest there, nor its charge the stable one. The cell has one defect for about 100 O, and a uniform background cancels any charge. Its O are matched to the perfect film's by the least movement, which also names any vacant site, and a distance from the defect is from the nearest of that site and its H. r²SCAN and LAK are meta-GGAs, and HSE06 is a screened hybrid. A shift is a core electron's binding energy, as XPS sees it, less its element's mean in the perfect cell. An initial-state shift has no hole, and is that of the depth of r²SCAN's 1s level, for the metals too. A shift with the hole comes from the cost in total energy of taking an electron from one atom's O 1s, In 3d, Ga 2p or Zn 2p shell and out of the cell, while the valence electrons relax, without spin, and the atoms and the other core electrons are held. That cost less the 1s level's depth is set against its mean over eight O, or two atoms of that metal, drawn at random from the perfect cell, and the difference is added to the initial-state shift. A defect's cell is aligned with the perfect one on the levels of the half of the atoms that lie furthest from the defect. The atoms described are any hydroxyl's O, the nearest metal to any H on metal and, where electrons are trapped, the nearby metal or pair of metals whose spheres gain most s electrons in r²SCAN. Beside an H, those must also match the metals that hold the electrons in our DFT code. If that leaves no O or no metal, the most changed one is added, which is that within 4 Å whose 1s level the defect moves most, up or down. In, Ga and Zn count as bonded to O within 2.65, 2.35 and 2.5 Å, and to H within 2.45, 2.2 and 2.25, and H to O within 1.3.", "film's_making": "The film is modelled by 7 cubic, periodic and stoichiometric cells of 156 atoms, with no surface and no hydrogen of their own. A learned potential cooled each from a melt, at 30 K/ps from 1,900 to 700 K, at no pressure. Most compositions were cooled more slowly, but those like this one then tend to crystallise. 1 more of this film's cells was dropped for beginning to crystallise. r²SCAN relaxed the cells to zero pressure, though a cube keeps a shear stress of about 1 GPa, and aged them: it put a vacancy (neutral, and +2) or a proton at each O, or a hydride beside each metal atom, relaxed, undid that and relaxed again, and kept any form that was over 0.04 eV lower with no O–O or metal–metal bond. A wider search can still find lower ones. A sputtered or ALD film isn't made so, and its structure may differ.", "known_errors": "An initial-state shift can have the wrong sign beside a defect: in our first 450 or so defects, r²SCAN's hole added 0.4 to 1.0 eV at a hydroxyl, and took 0.3 to 1.0 eV from a metal with trapped electrons, 0.2 ± 0.1 from a hydride's metal and 0.1 ± 0.2 from an O beside a vacancy. Beside a charged defect that was alone, with no free carriers, the shifts would be roughly 0.2 eV higher for each positive charge and lower for each negative one, which can be 100% of them, and that isn't added. The few drawn atoms leave the zero of the shifts with a hole unsure by about 0.04 eV, or 8% of a shift of 0.5 eV. In five defects' cells, a cutoff of 600 eV or four k-points moved r²SCAN's shifts by at most 0.01 eV, or 2% of their mean size. Between gases, such shifts were within about 5% of those of PySCF with all electrons, though each metal had only two or three gases. No larger cell was tried, and no second code has repeated a film.", "lab_check": "Against hydroxyls' measured O 1s shifts in eight crystalline hydroxides and oxyhydroxides, r²SCAN's were 14% (0.16 eV) off on average, mostly too small, which passes our bar of 25%. LAK's and HSE06's were 12% off. In amorphous InGaZnO₄, ZnGa₂O₄ and ZnAl₂O₄, seven separations of O 1s from a metal's line, less the same in that metal's own oxide, were 92% (0.23 eV) off in r²SCAN, which misses that bar, though the sources themselves scatter by 0.1 to 0.3 eV. The shifts of metal–metal bonds in GaSe and InSe had the right sign and were 33% too small, but are too few for a test. No shift at a vacancy or a hydride was checked.", "series": "XPS shifts: oxygen vacancies in amorphous Ga–Zn oxide (Ga:Zn = 1:2)", "cell": {"name": "cell 2, site 134", "atoms_with_no_defect": "Ga24 Zn48 O84", "side_Å": 12.45, "film's_density_g/cm³": 5.14}, "charge": "0", "metals_about_the_vacant_site_in_the_perfect_film": "Zn4", "atoms_within_4_Å_of_the_defect_or_described_below,_by_their_numbers_in_this_cell,_xyz_in_Å": "the vacant site: 0.00 0.00 0.00; Zn 46: -0.87 1.03 -0.62; Zn 64: 0.56 -0.48 1.32; Zn 63: 0.24 -1.59 -0.89; O 137: 2.50 -0.65 0.95; O 103: -0.31 2.90 0.01; Ga 1: 2.83 -0.16 -0.81; Zn 24: 1.10 2.43 1.33; O 82: 2.17 1.38 -1.53; O 114: 0.86 0.96 2.73; O 105: -0.64 1.45 -2.61; O 136: -0.05 -2.13 2.38; O 127: -2.88 1.41 -0.43; O 78: 2.19 -1.58 -1.83; O 74: -0.58 -1.85 -2.64; O 111: -1.85 1.83 2.18; Zn 48: -1.48 -0.22 -3.15; O 134: 0.91 -3.37 -0.33; Zn 61: -3.36 0.73 1.34; Zn 66: -1.86 -2.70 1.76; Zn 35: 1.25 1.44 -3.23; Ga 7: -0.76 1.33 3.59; Zn 42: 1.22 -3.44 1.61", "atoms": [{"line": "O 1s of atom 82", "is": "the most changed O within 4 Å", "neighbours_(and_how_many_O_each_metal_has)": "Ga at 1.82 Å (4 O), Zn at 1.92 Å (4 O), Zn at 1.93 Å (4 O)", "from_the_defect_Å": 2.99, "in_the_perfect_film": "Ga at 1.87 Å (4 O), Zn at 1.98 Å (4 O), Zn at 2.00 Å (4 O), Zn at 2.09 Å (4 O)", "moved_from_there_Å": 0.07, "initial-state_shift_in_r²SCAN_eV": -0.78, "of_which_the_change_from_the_perfect_film_eV": -0.68, "shift_with_the_hole_eV": {"r²SCAN": -0.67, "LAK": -0.69, "HSE06": -0.72}}, {"line": "Zn 2p of atom 63", "is": "a metal with a share of the trapped electrons", "neighbours": "O at 1.95, 1.99 and 2.17 Å; nearest metal Zn at 2.49 Å", "from_the_defect_Å": 1.84, "in_the_perfect_film": "O at 1.94, 1.94, 1.97 and 2.14 Å; nearest metal Zn at 2.80 Å", "moved_from_there_Å": 0.15, "s_electrons_gained_in_r²SCAN": 0.05, "initial-state_shift_in_r²SCAN_eV": 0.41, "of_which_the_change_from_the_perfect_film_eV": 0.58, "shift_with_the_hole_eV": {"r²SCAN": -0.34, "LAK": -0.39, "HSE06": -0.42}}, {"line": "Zn 2p of atom 64", "is": "a metal with a share of the trapped electrons", "neighbours": "O at 1.98, 2.04 and 2.04 Å; nearest metal Zn at 2.49 Å", "from_the_defect_Å": 1.51, "in_the_perfect_film": "O at 1.94, 1.95, 1.99 and 2.00 Å; nearest metal Zn at 2.74 Å", "moved_from_there_Å": 0.49, "s_electrons_gained_in_r²SCAN": 0.05, "initial-state_shift_in_r²SCAN_eV": 0.55, "of_which_the_change_from_the_perfect_film_eV": 0.82, "shift_with_the_hole_eV": {"r²SCAN": -0.23, "LAK": -0.27, "HSE06": -0.29}}], "other_atoms_within_4_Å": {"columns": "the atom (and its neighbours), its distance from the defect in Å, its initial-state shift in r²SCAN, and the change in that from the perfect film, in eV", "rows": ["Zn 46 (3 O, was 4 O) 1.49 0.40 0.45", "O 137 (GaZn2) 2.75 -0.69 -0.17", "O 103 (GaZn3) 2.92 0.33 0.16", "Ga 1 (4 O) 2.95 -0.75 -0.40", "Zn 24 (4 O) 2.98 0.29 0.21", "O 114 (GaZn3, was GaZn2) 3.02 0.42 0.63", "O 105 (Zn4) 3.05 -0.09 -0.19", "O 136 (Zn4) 3.19 0.01 -0.11", "O 127 (GaZn2) 3.23 -0.26 -0.36", "O 78 (GaZn3) 3.27 -0.65 -0.21", "O 74 (Zn4) 3.28 -0.53 -0.13", "O 111 (Ga2Zn) 3.39 -0.12 0.11", "Zn 48 (4 O) 3.48 -0.40 -0.10", "O 134 (Zn4) 3.51 -0.62 -0.14", "Zn 61 (4 O) 3.69 0.46 -0.27", "Zn 66 (4 O) 3.72 -0.05 0.19", "Zn 35 (4 O) 3.76 -0.60 -0.28", "Ga 7 (4 O) 3.91 -0.35 0.25", "Zn 42 (4 O) 3.99 -0.52 -0.01"]}, "initial-state_shifts_in_r²SCAN_of_the_cell's_83_O": {"mean_change_from_the_perfect_film_of_the_11_within_4_Å_eV": -0.1, "greatest_eV": {"here": 0.91, "at_the_same_sites_in_the_perfect_film": 0.9}, "number_over_+0.8_eV": {"here": 1, "at_the_same_sites_in_the_perfect_film": 3}}, "mean_seconds_for_one_hole_on_16_vCPUs,_with_the_last_two_starting_from_r²SCAN's_orbitals": {"the start in PBEsol": 177, "r²SCAN": 245, "LAK": 380, "HSE06": 2009}, "run_times": ["r²SCAN ground state, with core levels and field gradients, in VASP, 2 runs (155 to 156 atoms): 499 to 635 s each on 16 vCPUs (AMD EPYC, Intel Xeon).", "single points with a core hole in r²SCAN, then LAK, then HSE06, in VASP, 3 runs (155 atoms): 2,585 to 3,156 s each on 16 vCPUs (AMD EPYC).", "LAK ground state, with core levels and field gradients, in VASP (155 atoms): 509 s on 16 vCPUs (Intel Xeon).", "HSE06 ground state, with core levels and field gradients, in VASP (155 atoms): 3,242 s on 16 vCPUs (AMD EPYC)."]}